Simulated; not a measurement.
{"property": "binding of a point defect to a dislocation", "host": "GaP", "host_structure": "zinc-blende", "dislocation": "perfect screw dislocation", "burgers_vector": "1/2⟨110⟩, 3.86 Å long", "line": "⟨110⟩", "form": "glide set, reconstructed with a double period, which in r²SCAN lies 0.04 eV/Å above the lowest form found", "defect": "Ge in place of Ga", "series": ["Substitutes for Ga, and its vacancy, at the perfect screw dislocation (glide set) in GaP, by defect", "Ge in place of Ga at the dislocations of GaP, by dislocation"], "definition": "The defect's energy in the perfect crystal less that at its best place found at the core, each over the same cell without it, so that a positive value means attraction. The defect is defined by the atoms added and removed, and may take any shape. The main value has the Fermi level at the middle of each method's own gap, and on each side the charge that HSE06 makes stable there, among those found. The cores' own bands keep their filling.", "cell": "A periodic cell of 576 atoms, 15.4 Å long along the line, has two straight dislocations of opposite sign. Each lies 19 Å from the nearest other, and the cell was strained to cancel its mean stress, except along the line. They were begun undissociated, and the cell is too small for widely split partials. One dislocation takes the defect.", "method": "Plane-wave PAW DFT in our DFT code, at 0 K, with no vibrations or spin–orbit coupling. Every run has a cutoff of 330 eV (the middle of its fade, and below the program's default for many elements) and Gaussian smearing of 0.01 eV. r²SCAN relaxed the structures, at its own lattice. The values in HSE06 and a dielectric-dependent r²SCAN hybrid (10.7% exact exchange, which is 1/ε∞ in r²SCAN) are single points on those. Each supercell's energy follows our DFT code's search for lower electronic states, magnetic ones included. The reference is a perfect supercell of 576 atoms with the same length along the line. Forces are under 0.02 eV/Å, at the k-point (¼, ¼, ¼). Charged cells have Kumagai and Oba's correction, with r²SCAN's static permittivity (a mean of 11.4), and the two cells are aligned by the potential at the atoms farthest from the cores. A charge counts only where our own test finds its carriers bound to the defect, and not spread through the cell or along a core. A carrier that only a hybrid's own relaxation would trap is missed.", "search": "At the core the learned potential PET-MAD made 63 relaxations, from unlike sites and from random leaps. At each charge of the main search another learned potential relaxed 43 starts. DFT relaxed 22 structures: the lowest of those and some sites picked for their strain or bonding, and at other charges its own lowest and some with a bond opened. The perfect crystal was searched likewise, with 7 in DFT.", "known_errors": "This kind of calculation missed its small check against measurements. In Si, r²SCAN binds neutral O 44% and neutral B 90% more strongly than measured, and neutral Au 53% more weakly, though measurements average over sites. A weaker check of sites, mostly against images of nitride alloys, passed with 9 of 10: in eight cases in GaN, AlN and diamond (four from one experiment) r²SCAN puts the solute on the observed side of the core, as its size alone would, and in GaN it picks the dislocation that gathers more Al, but not the one that gathers more Mg. Binding energies in other hosts, and the charge levels, are unchecked. In 15 repeats, a cell with 1.8 times the atoms changed r²SCAN's binding by 0.025 eV (3%) on average, and by up to 0.08 eV (20%) for a charged dopant in GaAs. In 5, a longer line changed it by 0.016 eV (1%) on average. In 29 random cases, two searches from different seeds, one twice as wide and neither with exchanges of atoms, gave main values within 0.05 eV in 25. For a vacancy and an interstitial in SiC they differed by 0.6 and 0.7 eV (19 and 66%). In 6 cases the energy at some charge differed by over 0.1 eV, so the other charges and the levels are less sure. On 67 bindings in 14 semiconductors, r²SCAN in VASP differed by 0.024 eV (2%) on average, and at most by 0.18 eV (43%), for Cu in InP. That leaves out five in which VASP ended in another spin state, and those in which it gave no value. In 58 tests of r²SCAN, PBEsol and RPBE on small cells, these settings gave forces within 0.5% of those at 600 eV with the default cores.", "charge": {"at_the_core": 1, "in_the_perfect_crystal": 1}, "binding_energy_eV": {"r²SCAN": 0.44, "HSE06": 0.43, "dielectric-dependent r²SCAN hybrid": 0.45}, "agreement": "All find attraction. They span 0.02 eV, or 5% of their mean size.", "by_charge": {"+1": {"r²SCAN at the core": "3 P + 1 Ga at 2.33–2.80 Å, 0.0 μB", "r²SCAN in the perfect crystal": "4 P at 2.35 Å, 0.0 μB", "binding_eV": {"r²SCAN": 0.44, "HSE06": 0.43}}, "0": {"r²SCAN at the core": "3 P + 1 Ga at 2.30–2.64 Å, 1.0 μB", "r²SCAN in the perfect crystal": "4 P at 2.42–2.43 Å, 1.0 μB", "binding_eV": {"r²SCAN": 1.26, "HSE06": 1.28}}, "−1": {"r²SCAN at the core": "3 P + 1 Ga at 2.26–2.57 Å, 0.0 μB", "r²SCAN in the perfect crystal": "4 P at 2.46–2.48 Å, 0.0 μB, and metastable, as freeing carriers to a band gains 0.06 eV"}, "−3": {"r²SCAN at the core": "changes the other dislocation's bonds, probably by passing carriers to it", "r²SCAN in the perfect crystal": "leaves electrons in a band"}}, "charge_levels": {"about": "Transitions between the charges that count, in eV above the perfect crystal's valence edge, so with no shallow, hydrogen-like ones. HSE06 has only the charges that r²SCAN makes stable, or nearly so, in or near its gap, at the core or in the crystal. The core's are given only within the window in which the clean core stays neutral, as judged by the clean array's bands and by opening a bond to trap two carriers. Here it's narrowed by a deeper trap, which separate runs found by relaxing a guest's charged form without the guest.", "r²SCAN": {"crystal's_gap": 1.85, "in_the_perfect_crystal": {"+1/0": 1.67}, "window": [0.16, 1.29], "at_the_core": {"+1/0": 0.84, "0/−1": 1.1}, "binding_eV_with_the_Fermi_level_at_the_window's_ends": [0.44, 1.08]}, "HSE06": {"crystal's_gap": 2.23, "in_the_perfect_crystal": {"+1/0": 2.05}, "window": [0.4, 1.68], "at_the_core": {"+1/0": 1.2, "0/−1": 1.36}, "binding_eV_with_the_Fermi_level_at_the_window's_ends": [0.43, 1.23]}}, "by_place": {"about": "r²SCAN's binding at each unlike place that it relaxed, with the charge +1 there and in the perfect crystal.", "columns": ["x from the core's middle (Å)", "y", "the clean site's volume (% over the crystal's)", "nearest atoms", "binding (eV)"], "rows": [[-1.0, 0.7, 8.1, "3 P + 1 Ga at 2.33–2.80 Å", 0.44], [-1.0, 0.7, 8.3, "3 P + 1 Ga at 2.34–2.80 Å", 0.44], [-4.3, 0.6, -3.0, "4 P at 2.32–2.38 Å", 0.17], [-2.1, 3.9, -2.8, "4 P at 2.32–2.38 Å", 0.16], [-4.2, 0.6, 0.5, "4 P at 2.33–2.39 Å", 0.06], [9.4, -8.9, 0.2, "4 P at 2.35–2.36 Å", 0.01, "between the dislocations"]]}, "structures_in_r²SCAN": {"about": "Of the main states. Atoms are given in Å from the guest, with z along the line, and at the core y normal to {111}. The crystal's nearest neighbours are 2.36 Å apart. A Löwdin charge depends on its basis, and suits only a comparison of the two places.", "clean_core": {"period_ang": 7.71, "in_7.71_ang_of_line": {"rings_of_3_4_5_or_7_atoms": {"5": 4, "7": 8}, "atoms_without_their_four_usual_neighbours": {"Ga bonded to 1 Ga and 3 P": 2, "P bonded to 3 Ga and 1 P": 2}}, "shortest_and_longest_bonds_ang": {"Ga–P": [2.3, 2.52], "P–P": [2.3, 2.3], "Ga–Ga": [2.62, 2.62]}, "least_and_greatest_bond_angle_deg": [91, 127]}, "at_the_core": {"ang_from_the_core's_middle": 1.3, "clean_site's_Voronoi_volume_percent_over_the_crystal's": 8.1, "clean_site's_neighbours": {"Ga": 1, "P": 3}, "electron's_potential_energy_at_the_clean_site_over_the_far_atoms'_eV": 0.26, "nearest_atoms": "3 P + 1 Ga at 2.33–2.80 Å", "ang_off_its_site": 0.03, "host_atoms_that_moved_over_0.3_bonds": 0, "Lowdin_charge_e": 0.16, "moment_added_to_the_cell_muB": 0.0, "charge_correction_eV": 0.07, "atoms": ["Ge 0.00 0.00 0.00", "P -2.13 -0.90 -0.32", "P 1.56 -1.09 -1.41", "P 0.08 2.22 -0.90", "Ga -0.05 0.08 2.80", "Ga -1.07 3.14 1.00", "Ga -3.29 -0.09 1.56", "Ga 3.64 -0.20 -0.40", "P 0.10 2.38 2.87", "Ga -1.93 -3.25 0.23", "Ga 1.45 -3.44 -1.06", "Ga -3.17 -0.06 -2.34", "Ga 2.33 2.96 -1.47", "P 3.50 2.10 0.32", "P -2.09 -0.88 3.49", "P -3.26 2.27 1.27", "P 1.55 -1.08 -3.72"]}, "in_the_perfect_crystal": {"nearest_atoms": "4 P at 2.35 Å", "ang_off_its_site": 0.0, "host_atoms_that_moved_over_0.3_bonds": 0, "Lowdin_charge_e": 0.33, "moment_added_to_the_cell_muB": 0.0, "charge_correction_eV": 0.07, "atoms": ["Ge 0.00 0.00 0.00", "P 0.00 2.35 0.00", "P -2.22 -0.78 0.00", "P 1.11 -0.78 1.92", "P 1.11 -0.78 -1.92", "Ga 3.36 0.02 1.92", "Ga 3.36 0.02 -1.92", "Ga -1.13 3.14 1.95", "Ga -1.13 3.14 -1.95", "Ga 1.11 -3.18 1.92", "Ga 1.11 -3.18 -1.92", "Ga 2.26 3.15 0.00", "Ga -3.34 0.02 1.95", "Ga -3.34 0.02 -1.95", "Ga -2.21 -3.18 0.00", "Ga -0.02 0.02 -3.87", "Ga -0.02 0.02 3.87"]}}, "run_times": ["r²SCAN relaxation of the host alone in the dipole's cell, with a search for lower electronic states, in our DFT code (576 atoms): 46 s on one H200.", "a search of a defect's sites and shapes, with the learned potential PET-MAD, 2 runs (576 atoms): 153 to 284 s each on 16 vCPUs (AMD EPYC 9755, Intel Xeon).", "r²SCAN relaxation of the defect in the dipole's cell, with a search for lower electronic states, in our DFT code, 22 runs (576 atoms): 42 to 398 s each on one H100.", "relaxations with a learned potential, and not DFT, 8 runs (576 atoms): 3 to 11 s each on one shared H100.", "HSE06 single point of the defect in the dipole's cell, with a search for lower electronic states, in our DFT code, 4 runs (576 atoms): 88 to 102 s each on one H100.", "HSE06 single point of the host alone in the dipole's cell, with a search for lower electronic states, in our DFT code (576 atoms): 79 s on one H200.", "r²SCAN relaxation of carriers that the clean core traps, in the dipole's cell, with a search for lower electronic states, in our DFT code, 4 runs (576 atoms): 43 to 82 s each on one H200.", "HSE06 single point of carriers that the clean core traps, in the dipole's cell, with a search for lower electronic states, in our DFT code (576 atoms): 101 s on one H100.", "HSE06 single point of carriers that the clean core traps, in the dipole's cell, with a search for lower electronic states, in our DFT code, 2 runs (576 atoms): 78 to 92 s each on one H200.", "dielectric-dependent r²SCAN hybrid single point of the defect in the dipole's cell, with a search for lower electronic states, in our DFT code (576 atoms): 131 s on one H100.", "dielectric-dependent r²SCAN hybrid single point of the host alone in the dipole's cell, with a search for lower electronic states, in our DFT code (576 atoms): 114 s on one H200.", "r²SCAN relaxation of the host alone in the perfect supercell, with a search for lower electronic states, in our DFT code (576 atoms): 35 s on one H200.", "r²SCAN relaxation of the defect in the perfect supercell, with a search for lower electronic states, in our DFT code, 7 runs (576 atoms): 42 to 126 s each on one H100.", "HSE06 single point of the defect in the perfect supercell, with a search for lower electronic states, in our DFT code, 3 runs (576 atoms): 91 to 110 s each on one H100.", "HSE06 single point of the host alone in the perfect supercell, with a search for lower electronic states, in our DFT code (576 atoms): 79 s on one H200.", "dielectric-dependent r²SCAN hybrid single point of the defect in the perfect supercell, with a search for lower electronic states, in our DFT code (576 atoms): 122 s on one H100.", "dielectric-dependent r²SCAN hybrid single point of the host alone in the perfect supercell, with a search for lower electronic states, in our DFT code (576 atoms): 112 s on one H200."]}